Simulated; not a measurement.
{"title": "COF₂ breaking the Si–O back bond of (*O)₃SiF, on amorphous SiO₂ with 4.1 F per nm², at site 1", "sort": "cleavage of a back bond", "process": "chemical etching, by neutral molecules or atoms in a vacuum, with no ions, light or solvent", "equation": "(*O)₃SiF + COF₂(g) → (*O)₂SiF₂ + *OCOF", "notation": "A star marks an atom that is bound to the rest of the solid, a dot a dangling bond, and (g) one molecule or atom in the gas.", "surface": "amorphous SiO₂ with 4.1 F per nm². The values are those of this slab's site 1 alone, and a glass's other sites can differ widely, even with the same formula.", "molecules": ["COF₂, carbonyl fluoride"], "series": [{"series": "A molecule breaks one of a surface atom's bonds (the proton's relay: none; the surface: amorphous SiO₂ with 4.1 F per nm²; the site: 1; the bond: to *O (a back bond); the atom's end groups: F; the atom's bonds to the solid: 3)", "what_changes": "the etchant", "here": "COF₂"}, {"series": "A molecule breaks one of a surface atom's bonds (the etchant: COF₂; the proton's relay: none; the atom's end groups: F; the atom's bonds to the solid: 3; the kind of bond: one to the solid)", "what_changes": "the surface and its site", "here": "amorphous SiO₂ with 4.1 F per nm²; site 1; (*O)₃SiF; bond to *O (a back bond)"}, {"series": "A molecule breaks one of a surface atom's bonds (the etchant: COF₂; the proton's relay: none; the surface: amorphous SiO₂ with 4.1 F per nm²; the site: 1; the atom's end groups at first: F; the kind of bond: one to the solid; the earlier steps' gas: HF)", "what_changes": "the number of earlier steps on that atom", "here": "0, (*O)₃SiF, bond to *O (a back bond)"}], "method": {"slab": "The slab was cut from a glass that the learned potential PET-MAD-S 1.6 quenched from the melt, and that r²SCAN+rVV10 relaxed to zero stress. Its lower part is held, and the cut bonds there are capped with H or OH. That potential chose which silanols to condense, and annealed the top, and r²SCAN+rVV10 then chose among several forms. F took the place of every silanol's OH, and one Si bears two. For this record DFT relaxed all but the 34 held atoms of the slab's 95 (Si₂₉H₆O₅₄F₆), in a periodic cell of 12.05 by 12.04 Å at 91° (1.45 nm²) that is 25 Å high. The cell's sides and the held atoms' places were set beforehand, with our DFT code, another plane-wave PAW code.", "dft": "Plane-wave PAW DFT in VASP 6.6.1, with a cutoff of 500 eV, the Γ point alone, Gaussian smearing of 0.01 eV and a dipole correction. Each gas is one molecule in a box, at the same cutoff. The PAW datasets are VASP's C_GW_new, F_GW_new, H_GW, O_GW_new and Si, whose projectors are applied in real space on slabs. Structures were converged on r²SCAN+rVV10's own forces, to 0.03 eV/Å unless a doubt says otherwise, by our optimiser, in which a learned potential only chooses the next point. Each energy is then a single point from a fresh start, with its total moment held at a whole number. Where a closed shell on a slab had orbitals that polarise easily, or a narrow gap, a start with opposed moments was tried too, and a triplet if that won, if the gap was narrow or, in r²SCAN+rVV10, if one atom had filled and empty levels close together. A molecule with a small gap was tried at other total moments. Other methods began from r²SCAN+rVV10's moments, and on a slab kept an open shell's total. The lowest state is given, and that search can miss a lower one. The values in HSE06-D3(BJ), rev-vdW-DF2 and RPBE are such single points on r²SCAN+rVV10's structures, and not those methods' own minima or saddles. RPBE has no dispersion term, so can put a state that dispersion binds, as it does a large adsorbed molecule, far too high. Short launches in RPBE start each run, seed its spins, and print the charges of r²SCAN+rVV10's orbitals, which they then hold still. Their energies and forces, of which VASP can warn, aren't used. HSE06's exact exchange is on VASP's coarser grid (PRECFOCK = Fast), which by an estimate puts about 1% of such cases off by 0.02 to 0.05 eV, or over 10% of a small value.", "search": "Paths were searched with the potential PET-MAD (PET-MAD-S 1.6, learned from r²SCAN without spin), with D3(BJ) added. From 3 choices of reacting atoms it relaxed 112 poses with the bonds half made, tried to climb from 16 of them to saddles, and drove the bonds from 10 other starts, and found 10 paths, repeats included. 3 of the lowest paths were then tried in DFT. The record gives one that runs downhill from the gas if there is one, and otherwise the lowest, preferring those without side reactions. Each saddle has a negative curvature in DFT, and was followed down on both sides. A lower path, or another reaction altogether, may exist. Any barrier between the gas and the path's start wasn't searched for in DFT. Beside those counts, a second search from 40 new starts, with another learned potential, offered DFT no further path. The lowest product was also sought by a second search, from new starts.", "clusters": "A value “on a cluster” is the slab's in HSE06-D3(BJ), plus the named method's less HSE06-D3(BJ)'s on CH5F3O4Si2, which is cut from each structure around the reacting atoms, with H on its 5 cut bonds. A gas is its own cluster. Those runs are PySCF's, all-electron and scalar-relativistic (X2C), with density fitting and no counterpoise correction. The functionals are in x2c-TZVPPall with added diffuse functions, and the VV10 and rVV10 terms are evaluated on densities that were converged without them. CCSD(T) is on restricted Hartree–Fock orbitals in x2c-TZVPPall, with a frozen core, and without the empty natural orbitals that MP2 and HSE06 hardly fill. MP2 adds those orbitals and the step to x2c-QZVPPall with diffuse functions, without extrapolating. Whatever the cluster leaves out, such as most of a molecule's binding by dispersion, stays the hybrid's. As a test of the cut, the change from r²SCAN+rVV10 to HSE06-D3(BJ) in the barrier differs by 0.01 eV between cluster and slab, or 0% of that value. In six steps of deposition, ωB97M-V's values on a cluster lay a mean 0.07 eV (6%) from its values on the whole slab in our DFT code, mostly binding more, and 0.19 eV (25%) for one adsorption.", "zero_point_terms": "They are harmonic, from the vibrations of 10 atoms at and around the reacting bonds, with all the others held. DFT's are from central differences of 0.03 Å, which soften the turning of an X–H, so that a free H₂'s or HF's reads up to about 200i cm⁻¹. "}, "known_errors": ["Where 17 saddles from the same search were set against experiments, mostly for small molecules on silicon and metals, r²SCAN+rVV10's energy from the gas was off by 0.38 eV on average (70% of their mean size), and too low in 16. Against seven measured activation energies of eliminations from silanes, halodisilanes and germanes in the gas, r²SCAN+rVV10 with zero-point terms was off by 0.18 eV on average (8%), and missed our mark on the changes between like reactions (0.28 eV off, or about 100% of their mean size). On those molecules ωB97M-V (7%) and CCSD(T) (5%) met our marks. The highest step of one atom's removal didn't predict the measured activation energies of eight whole etches of Si and SiO₂, and missed our mark. Three of those, all by halogens or their atoms, had a stage for which no path to a stable product was found, and the other five were off by 0.8 eV on average (about 80%). These checks, and any counts of repeated searches, are from calculations in our DFT code, another code. The quickest 26 of 28 steps that were searched afresh in both codes had the same sort of outcome, though in one a search found only a part of the path. Their r²SCAN+rVV10 barriers and other energies differed by a mean 0.018 eV (under 2%), and by at most 0.05 eV but for two reaction energies (0.13 and 0.28 eV), whose searches probably found different products. The other 2 weren't compared.", "In a random 44 steps with a whole barrier, a harder search from another seed moved that by a mean 0.04 eV (3%), and lowered no highest saddle by over 0.05 eV, but in two it found only a barrier 0.3 or 0.5 eV (5 or 48%) higher. Of eight with a partial or stray path, it lowered one by 1.05 eV (75% of those barriers' mean). Of 11 with no barrier, it gave a saddle in one. ", "Energies are electronic ones, extrapolated to no smearing, with no zero-point, thermal or entropy terms and no spin–orbit coupling. They hold for this slab and coverage, and the slab's size wasn't varied for this case."], "reacting_bonds": {"mechanism_searched": "The reacting Si atom gains F, and the O atom from which it parts gains COF.", "site_and_mechanism": "directly", "bonds_to_form": ["Si74–F98", "O63–C96"], "bonds_to_break": ["F98–C96", "Si74–O63"]}, "outcome": "One saddle was found on the path.", "values": [{"quantity": "barrier", "definition": "The energy of the saddle less that of the path's start.", "eV": {"r²SCAN+rVV10": 1.78, "CCSD(T) on a cluster": 2.06, "HSE06-D3(BJ)": 1.98, "rev-vdW-DF2": 1.66, "RPBE": 1.88, "ωB97M-V on a cluster": 1.94}, "agreement": "The slab's 3 methods with dispersion span 0.32 eV, or 18% of r²SCAN+rVV10's value.", "zero_point_term_to_add_eV": {"r²SCAN+rVV10": -0.03}}, {"quantity": "saddle's energy from the gas", "definition": "The energy of the saddle less that of the reactants apart. It's negative where the saddle lies below the gas's level.", "eV": {"r²SCAN+rVV10": 1.37, "CCSD(T) on a cluster": 1.75, "HSE06-D3(BJ)": 1.69, "rev-vdW-DF2": 1.36, "RPBE": 2.3, "ωB97M-V on a cluster": 1.62}, "agreement": "The slab's 3 methods with dispersion agree on the sign, and span 0.33 eV, or 24% of r²SCAN+rVV10's value. RPBE, without dispersion, has the same sign as r²SCAN+rVV10.", "zero_point_term_to_add_eV": {"r²SCAN+rVV10": 0.0}}, {"quantity": "reverse barrier", "definition": "The energy of the saddle less that of the path's end.", "eV": {"r²SCAN+rVV10": 3.04, "CCSD(T) on a cluster": 3.4, "HSE06-D3(BJ)": 3.31, "rev-vdW-DF2": 2.94, "RPBE": 3.5, "ωB97M-V on a cluster": 3.24}, "agreement": "The slab's 3 methods with dispersion span 0.37 eV, or 12% of r²SCAN+rVV10's value.", "zero_point_term_to_add_eV": {"r²SCAN+rVV10": -0.03}}, {"quantity": "largest rise", "definition": "Each method's own largest rise from one state to a later one, between the reactants and the products, among the states that it calculated. In r²SCAN+rVV10 it's from the path's start to the saddle.", "eV": {"r²SCAN+rVV10": 1.78, "CCSD(T) on a cluster": 2.06, "HSE06-D3(BJ)": 1.98, "rev-vdW-DF2": 1.66, "RPBE": 2.3, "ωB97M-V on a cluster": 1.94}, "agreement": "The slab's 3 methods with dispersion span 0.32 eV, or 18% of r²SCAN+rVV10's value.", "zero_point_term_to_add_eV": {"r²SCAN+rVV10": -0.03}}, {"quantity": "adsorption energy", "definition": "The energy of the path's start less that of the reactants apart. It's negative where the gas binds, before it reacts. Only places near the reacting sites were searched.", "eV": {"r²SCAN+rVV10": -0.41, "CCSD(T) on a cluster": -0.32, "HSE06-D3(BJ)": -0.29, "rev-vdW-DF2": -0.3, "RPBE": 0.42, "ωB97M-V on a cluster": -0.33}, "agreement": "The slab's 3 methods with dispersion agree on the sign, and span 0.12 eV, or 29% of r²SCAN+rVV10's value. RPBE, without dispersion, has the opposite sign to r²SCAN+rVV10.", "zero_point_term_to_add_eV": {"r²SCAN+rVV10": 0.03}}, {"quantity": "reaction energy", "definition": "The energy of the path's end less that of the reactants apart. It's negative where the step releases energy. The product is the minimum in which this path ends, and may not be the lowest.", "eV": {"r²SCAN+rVV10": -1.67, "CCSD(T) on a cluster": -1.65, "HSE06-D3(BJ)": -1.62, "rev-vdW-DF2": -1.58, "RPBE": -1.19, "ωB97M-V on a cluster": -1.62}, "agreement": "The slab's 3 methods with dispersion agree on the sign, and span 0.09 eV, or 5% of r²SCAN+rVV10's value. RPBE, without dispersion, has the same sign as r²SCAN+rVV10.", "zero_point_term_to_add_eV": {"r²SCAN+rVV10": 0.03}}], "rate_constants": {"about": "log₁₀ of rates in s⁻¹ over one saddle at one site, by harmonic transition-state theory. Each takes its method's energies, and r²SCAN+rVV10's quantum vibrations of the atoms that the zero-point terms cover, with those under 50 cm⁻¹ raised to that. The spread is that of the methods with dispersion. It isn't the whole error, since tunnelling, other paths, anharmonic motion and the other atoms' entropy are left out. None is given where a barrier is too low for the theory, or from a molecule that the method binds by under 3kT. They haven't been checked against measurements, and aren't rates of growth or etching.", "tables": [{"of": "From the gas over the saddle. It's for a free site and an ideal gas at 1 Torr, and holds while adsorbed molecules mostly desorb again. None is given where they would mostly fill the site.", "rates": [{"celsius": 25, "log10_per_second": {"r²SCAN+rVV10": -23.2, "CCSD(T) on a cluster": -29.5, "HSE06-D3(BJ)": -28.5, "rev-vdW-DF2": -23.0, "RPBE": -39.0, "ωB97M-V on a cluster": -27.4}, "spread_in_decades": 6.5}, {"celsius": 250, "log10_per_second": {"r²SCAN+rVV10": -13.0, "CCSD(T) on a cluster": -16.6, "HSE06-D3(BJ)": -16.0, "rev-vdW-DF2": -12.9, "RPBE": -22.0, "ωB97M-V on a cluster": -15.4}, "spread_in_decades": 3.7}, {"celsius": 600, "log10_per_second": {"r²SCAN+rVV10": -7.4, "CCSD(T) on a cluster": -9.5, "HSE06-D3(BJ)": -9.2, "rev-vdW-DF2": -7.3, "RPBE": -12.8, "ωB97M-V on a cluster": -8.8}, "spread_in_decades": 2.2}]}, {"of": "From the path's start over the saddle. The molecule can desorb instead, so this doesn't rank gases by how readily they react.", "rates": [{"celsius": 25, "log10_per_second": {"r²SCAN+rVV10": -18.1, "CCSD(T) on a cluster": -23.0, "HSE06-D3(BJ)": -21.5, "rev-vdW-DF2": -16.1, "RPBE": null, "ωB97M-V on a cluster": -21.0}, "spread_in_decades": 6.9}, {"celsius": 250, "log10_per_second": {"r²SCAN+rVV10": -5.5, "CCSD(T) on a cluster": -8.3, "HSE06-D3(BJ)": -7.4, "rev-vdW-DF2": -4.4, "RPBE": null, "ωB97M-V on a cluster": -7.1}, "spread_in_decades": 3.9}, {"celsius": 600, "log10_per_second": {"r²SCAN+rVV10": 1.2, "CCSD(T) on a cluster": -0.4, "HSE06-D3(BJ)": 0.1, "rev-vdW-DF2": 1.9, "RPBE": null, "ωB97M-V on a cluster": 0.3}, "spread_in_decades": 2.3}]}, {"of": "Backwards from the path's end over the saddle.", "rates": [{"celsius": 25, "log10_per_second": {"r²SCAN+rVV10": -39.4, "CCSD(T) on a cluster": -45.5, "HSE06-D3(BJ)": -44.0, "rev-vdW-DF2": -37.8, "RPBE": -47.2, "ωB97M-V on a cluster": -42.8}, "spread_in_decades": 7.7}, {"celsius": 250, "log10_per_second": {"r²SCAN+rVV10": -17.6, "CCSD(T) on a cluster": -21.1, "HSE06-D3(BJ)": -20.2, "rev-vdW-DF2": -16.7, "RPBE": -22.1, "ωB97M-V on a cluster": -19.6}, "spread_in_decades": 4.4}, {"celsius": 600, "log10_per_second": {"r²SCAN+rVV10": -6.0, "CCSD(T) on a cluster": -8.1, "HSE06-D3(BJ)": -7.6, "rev-vdW-DF2": -5.5, "RPBE": -8.7, "ωB97M-V on a cluster": -7.2}, "spread_in_decades": 2.6}]}]}, "notes": ["A separate search over sites and conformers found no product of this equation alone that lies more than 0.05 eV below this path's."], "states": {"about": "All of these are r²SCAN+rVV10's, unless a key names another method. An atom's number is its place in the cell, and a bonded neighbour is any atom within about 1.3 times the sum of the covalent radii, which at a saddle can be a mere contact. Energies count from the surface before the step, with any arriving gas far away. An imaginary wavenumber is from DFT's curvature along a direction that the optimiser's model gave, so its size is roughly a lower limit. Stiff vibrations are the harmonic ones above 1300 cm⁻¹, of the atoms around the reacting bonds alone. A slab's gap and edges are those of the whole thin slab at its k-points, surface states and underside included, so they aren't the material's own. Where a molecule has no bound empty level, its LUMO is a state of its box. The dipole is the whole cell's, and is positive where its positive end is on top. Bader's charges are from VASP's smooth valence density, in basins that critic2 found, and in tests lay up to 0.23 e from those of our DFT code (about 6% of Si's, and 10% of H's). ", "in_order": [{"state": "the surface before the step", "is": "a minimum", "lengths_Å": {"Si74–O63": 1.64}, "bonded_neighbours_Å": {"O63": "Si48 1.62, Si74 1.64", "Si74": "F94 1.56, O77 1.61, O78 1.62, O63 1.64"}, "bader_charges_e": {"O63": -1.62, "Si74": 3.26}, "gap_eV": {"r²SCAN+rVV10": 6.49, "HSE06-D3(BJ)": 7.63}, "band_edges_from_the_vacuum_eV": {"r²SCAN+rVV10": {"highest_filled": -8.84, "lowest_empty": -2.35}, "HSE06-D3(BJ)": {"highest_filled": -9.82, "lowest_empty": -2.19}}, "dipole_e_Å": -0.9, "angles_deg": {"Si74–O63–Si48": 125}}, {"state": "the arriving gas", "is": "a molecule of COF₂", "lengths_Å": {"F98–C96": 1.32}, "stiff_vibrations_per_cm": [1967], "bonded_neighbours_Å": {"C96": "O97 1.17, F98 1.32, F99 1.32", "F98": "C96 1.32"}, "bader_charges_e": {"C96": 2.46, "F98": -0.65}, "homo_lumo_gap_eV": {"r²SCAN+rVV10": 7.49, "HSE06-D3(BJ)": 9.05}}, {"state": "the path's start", "is": "a minimum", "energy_eV": -0.41, "lengths_Å": {"Si74–F98": 3.32, "O63–C96": 2.71, "F98–C96": 1.31, "Si74–O63": 1.64}, "stiff_vibrations_per_cm": [1943], "bonded_neighbours_Å": {"O63": "Si48 1.63, Si74 1.64", "Si74": "F94 1.57, O77 1.61, O78 1.61, O63 1.64", "C96": "O97 1.18, F98 1.31, F99 1.31", "F98": "C96 1.31"}, "bader_charges_e": {"O63": -1.62, "Si74": 3.26, "C96": 2.46, "F98": -0.65, "sum over the atoms from the gas": -0.02}, "gap_eV": {"r²SCAN+rVV10": 6.48, "HSE06-D3(BJ)": 7.63}, "dipole_e_Å": -0.83}, {"state": "the saddle", "is": "a saddle", "energy_eV": 1.37, "lengths_Å": {"Si74–F98": 1.88, "O63–C96": 1.61, "F98–C96": 1.67, "Si74–O63": 1.81}, "angles_deg": {"C96–F98–Si74": 97, "O63–Si74–F98": 72, "F98–C96–O63": 83, "Si74–O63–C96": 102}, "imaginary_wavenumber_per_cm": 293, "stiff_vibrations_per_cm": [1903], "bonded_neighbours_Å": {"O63": "C96 1.61, Si48 1.69, Si74 1.81", "Si74": "F94 1.57, F98 1.88, O77 1.61, O78 1.65, O63 1.81", "C96": "O97 1.18, O63 1.61, F99 1.32, F98 1.67", "F98": "C96 1.67, Si74 1.88"}, "bader_charges_e": {"O63": -1.4, "Si74": 3.28, "C96": 2.24, "F98": -0.67, "sum over the atoms from the gas": -0.29}, "gap_eV": {"r²SCAN+rVV10": 6.5, "HSE06-D3(BJ)": 7.66}, "dipole_e_Å": -1.03}, {"state": "the path's end", "is": "a minimum", "energy_eV": -1.67, "lengths_Å": {"Si74–F98": 1.57, "O63–C96": 1.32, "F98–C96": 3.69, "Si74–O63": 4.01}, "stiff_vibrations_per_cm": [1835], "bonded_neighbours_Å": {"O63": "C96 1.32, Si48 1.67", "Si74": "F94 1.57, F98 1.57, O78 1.60, O77 1.61", "C96": "O97 1.19, O63 1.32, F99 1.32", "F98": "Si74 1.57"}, "bader_charges_e": {"O63": -1.38, "Si74": 3.28, "C96": 2.4, "F98": -0.83, "sum over the atoms from the gas": -0.29}, "gap_eV": {"r²SCAN+rVV10": 6.58, "HSE06-D3(BJ)": 7.72}, "dipole_e_Å": -0.93}]}, "structures": {"about": "Positions in Å of the reacting groups and the atoms that hold them, with the vacuum along +z. The minima and saddles are r²SCAN+rVV10's. The slab is periodic in its plane, so two bonded atoms may be printed a cell apart.", "the path's start": "Si48 7.62 2.44 11.98; O63 7.15 2.82 13.50; Si74 7.42 1.90 14.83; O77 6.22 0.84 14.94; O78 8.78 1.04 14.86; F94 7.35 2.85 16.07; C96 4.56 3.60 13.67; O97 4.35 2.71 12.93; F98 4.53 3.54 14.98; F99 4.85 4.84 13.32", "the saddle": "Si48 7.65 2.40 11.90; O63 7.00 2.75 13.42; Si74 7.27 1.95 15.02; O77 6.21 0.73 15.11; O78 8.62 1.10 14.58; F94 7.78 2.58 16.37; C96 5.48 3.28 13.58; O97 4.62 2.60 13.16; F98 5.82 3.12 15.21; F99 5.59 4.59 13.47", "the path's end": "Si48 7.54 2.53 11.91; O63 6.77 3.26 13.20; Si74 8.05 0.78 16.07; O77 6.92 0.37 15.00; O78 9.51 0.29 15.62; F94 7.72 0.13 17.46; C96 5.56 2.84 13.52; O97 4.91 2.00 12.97; F98 8.00 2.34 16.23; F99 5.12 3.51 14.57"}, "notes_on_the_results": {"doubts": ["This is one patch of 1.5 nm² of one glass, whose sites differ from each other and from other patches'. It has strained small rings, and hollows about 5 Å deep. Its highest filled level lies at its back."]}, "run_times": ["search for the lowest product with the learned potential PET-MAD and D3(BJ) (99 atoms): 444 s on 16 vCPUs (AMD EPYC).", "search for the step's paths with the learned potential PET-MAD and D3(BJ) (99 atoms): 1,619 s on 16 vCPUs (AMD EPYC).", "starts for a second search with the learned potential PET-MAD and D3(BJ) (99 atoms): 481 s on 8 vCPUs (AMD EPYC).", "searches for saddles and their ends with a learned potential, and not DFT (99 atoms): 59 s on one shared H100.", "first guesses at the step's saddles with the learned potential PET-MAD and D3(BJ) (99 atoms): 429 s on 16 vCPUs (AMD EPYC).", "relaxations with a learned potential, and not DFT (99 atoms): 53 s on one shared H100.", "checks of the proposed structures with the learned potential PET-MAD and D3(BJ) (99 atoms): 22 s on 8 vCPUs (AMD EPYC).", "single points of a molecule or a capped cluster in HSE06-D3(BJ), ωB97M-V, r²SCAN+rVV10, in a triple-zeta basis, in PySCF, 5 runs (4 to 15 atoms): 21 to 141 s each on 8 vCPUs (AMD EPYC, Intel Xeon).", "CCSD(T) of a molecule or a capped cluster in a triple-zeta basis, with MP2 in a quadruple-zeta one, in PySCF, 2 runs (4 to 11 atoms): 21 to 88 s each on 8 vCPUs (AMD EPYC, Intel Xeon).", "CCSD(T) of a molecule or a capped cluster in a triple-zeta basis, with MP2 in a quadruple-zeta one, in PySCF, 3 runs (15 atoms): 604 to 1,049 s each on 16 vCPUs (AMD EPYC)."]}